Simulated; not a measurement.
{"formula": "La6Bi2Te3S", "space_group": "C2/m", "property": "plasma frequency and Fermi velocity", "method": {"name": "r²SCAN+rVV10", "program": "The DFT code and BoltzTraP2 26.3.1", "known_error": "In our tests on 28 metals, its plasma frequencies missed the measured ones by 13% in the median and were mostly too high, most of all in the magnets Fe and FeSn, at 1.7 and 2.6 times the measured."}, "notes": ["BoltzTraP2 interpolated the bands from 1132 irreducible k-points. The sums over the Fermi surface are at 300 K, without spin–orbit coupling. The plasma frequency is Drude's, unscreened. All electrons are taken to have one mean free path λ, which isn't calculated. Correlations that make electrons heavier are left out."], "values": {"plasma_frequency_eV": 1.89, "rms_fermi_velocity_1e5_m_per_s": 3.8, "resistivity_times_mean_free_path_1e-16_ohm_m2": 55.4, "lowest_plasma_frequency_eV": 1.55, "highest_plasma_frequency_eV": 2.24, "resistivity_times_mean_free_path_along_best_axis_1e-16_ohm_m2": 40.7, "resistivity_times_mean_free_path_along_worst_axis_1e-16_ohm_m2": 74.7}, "structure": {"cell": {"a": 19.864, "b": 4.525, "c": 9.126, "beta": 103.62}, "sites": [["La", "4i", 0.1515, 0, 0.5756], ["La", "4i", 0.166, 0, 0.0841], ["La", "4i", 0.4976, 0, 0.7177], ["Bi", "4i", 0.3345, 0, 0.1667], ["Te", "2a", 0, 0, 0], ["Te", "4i", 0.3276, 0, 0.6619], ["S", "2c", 0, 0, 0.5]], "relaxed_in": "r²SCAN+rVV10", "starting_structure": "a calculated one from the Alexandria database"}, "ground_state": {"method": "r²SCAN+rVV10", "program": "dft", "energy_above_hull_meV_per_atom": 33, "magnetic_order": "none"}, "notes_on_the_results": {"notes": ["The plasma frequency is 2.24 eV along b, 1.82 at 12° from c and 1.55 at 12° from the normal to the bc plane, with a root mean square of 1.89. On their own k-mesh, these sums have 0.31 states per eV and atom at the Fermi level.", "The resistivity times λ is 40.7 × 10⁻¹⁶ Ω m² along b, 61.8 at 23° from c and 74.7 at 10° from [101], with a harmonic mean of 55.4."]}, "run_times": {"this_property": ["r²SCAN+rVV10 single point with band energies, 7 runs (12 atoms, 135 k-points): from 17 s (bands at 58 k-points) to 99 s (bands at 1,132 k-points) on 16 vCPUs (AMD EPYC), summing to 5.2 min.", "BoltzTraP2, band interpolation and Boltzmann transport, 4 runs (12 atoms, 6 bands): from 2 s (58 irreducible k-points) to 7 s (1,132 irreducible k-points) on 4 vCPUs (AMD EPYC), summing to 15 s.", "Together these used 84 vCPU-minutes."]}}